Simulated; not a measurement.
{"formula": "CuPdPt2O6", "space_group": "Cmmm", "property": "orbital make-up of the electronic states", "method": {"name": "r²SCAN+U (U = 3 eV on Cu), with Löwdin's projections of the states", "program": "our DFT code", "known_error": "In our tests on eleven compounds of Cr to Ni, VASP's U, which acts on other orbitals than our DFT code's, gave the d states 1 to 9 points more of the valence edge, in one made the lowest empty state another band's, and moved the d states' centre up by up to 0.4 eV and the anion's p down by up to 0.6 in the five where those were compared, while another choice of orbitals often changes a share by 10 to 60% of itself."}, "notes": ["Our DFT code projects the states on free atoms' orbitals, made orthogonal by Löwdin's method, and our own script averages over energy, so counts and shares are approximate.", "A shell's centre is the mean energy of the middle 80% of its filled states, over all its element's atoms, and its marks are the means around their 10% and 90% points. Its count includes its share of the bonds, so a formally empty shell has one too.", "What a shell has below the lowest energy that is counted, as in the 2s bands of N, O and F, is left out, so its count can be short.", "Energies are from the valence-band top, and states are counted down to −12 eV. A shell may have gaps between its marks, so its centre is a mean and needn't be a level. Weight in a distant band can pull a mark far out, and the centre too.", "The U lowers the filled states of the shell that it acts on and raises the empty ones, so these figures depend on its size.", "The shares of the highest filled and the lowest empty state are means over any states that are degenerate with them. Those within 0.3 eV can differ, since a flatter band nearby can outweigh that state.", "The rest of the states lies in shells that aren't named, such as most elements' outer s, or in no orbital, as between the atoms. Most metals' empty p shells aren't projected on, so their neighbours' counts and shares take in part of that weight.", "These states are calculated without spin–orbit coupling, which would split Pt 5d.", "The remaining notes are on the crystal's structure and ground state.", "In our tests on ten oxides and oxychlorides of divalent Cu, the gap in r²SCAN with a U missed measured ones by 0.4 eV on average, and was from 1.0 too narrow to 0.4 too wide.", "r²SCAN+U can choose the wrong magnetic order, or give one to a crystal that really has none.", "Where Cu is beyond divalent, the gap and the moments can be false: r²SCAN with a U gave both to LaCuO₃, whose films are paramagnetic metals (Wang et al., arXiv:2504.07369, 2025)."], "caution": "The crystal's structure or ground state is in some doubt; see the notes after the results.", "structure": {"cell": {"a": 7.115, "b": 9.944, "c": 3.138}, "sites": [["Cu", "2a", 0, 0, 0], ["Pd", "2b", 0.5, 0, 0], ["Pt", "4f", 0.25, 0.25, 0.5], ["O", "4j", 0, 0.1455, 0.5], ["O", "8p", 0.2075, 0.3709, 0]], "relaxed_in": "r²SCAN+U (U = 3 eV on Cu)", "starting_structure": "a calculated one from the Open Quantum Materials Database"}, "values": {"filled_shells": {"Cu 3d": {"electrons_per_atom": 9.2, "centre_eV": -4.51, "lower_mark_eV": -6.6, "upper_mark_eV": -2.9}, "Pd 4d": {"electrons_per_atom": 8.5, "centre_eV": -2.78, "lower_mark_eV": -6.9, "upper_mark_eV": -1.0}, "Pt 5d": {"electrons_per_atom": 7.6, "centre_eV": -4.55, "lower_mark_eV": -8.1, "upper_mark_eV": -1.6}, "O 2p": {"electrons_per_atom": 4.9, "centre_eV": -5.05, "lower_mark_eV": -8.1, "upper_mark_eV": -1.7}}, "shares_within_0.3_eV_of_the_valence_band_top_percent": {"Pd 4d": 65, "O 2p": 21, "Pt 5d": 6, "the rest": 8}, "shares_within_0.3_eV_of_the_conduction_band_bottom_percent": {"Cu 3d": 62, "O 2p": 26, "Pt 5d": 7, "Pd 4d": 1, "the rest": 4}, "shares_of_the_highest_filled_state_percent": {"Pd 4d": 58, "O 2p": 27, "Pt 5d": 7, "Cu 3d": 1, "the rest": 7}, "shares_of_the_lowest_empty_state_percent": {"Cu 3d": 61, "O 2p": 21, "Pt 5d": 10, "Pd 4d": 1, "the rest": 6}}, "ground_state": {"method": "r²SCAN+U", "program": "our DFT code", "energy_above_hull_meV_per_atom": 0, "magnetic_order": "antiferromagnetic"}, "notes_on_the_results": {"notes": ["The remaining notes are on the crystal's structure and ground state.", "The electrons with a U may settle in several states, and this is the lowest that a search found in this cell."]}, "run_times": {"this_property": ["Our DFT code, r²SCAN+U single point with density of states (20 atoms, 6×6×6 k-mesh, 12×12×12 k-mesh for the density of states, spin-polarised): 74 s on 16 vCPUs (AMD EPYC)."]}}